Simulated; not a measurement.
{"formula": "AgZnPS4", "space_group": "Pna2_1", "property": "point defect", "of": {"defect": "Li on Zn's site"}, "method": {"name": "r²SCAN supercell at one k-point, searched from several starting structures in PBEsol, corrected for its size, and set against HSE06's band edges", "program": "VASP 6.6.1, with our DFT code for the band edges and the permittivity, and pydefect 0.10.1 for the correction", "known_error": "Twenty-four acceptors' levels were 0.26 eV from measured ones on average, and mostly too deep; formation energies were 0.5 eV off for Schottky and Frenkel pairs, nearly all in halides, and a like calculation of neutral oxygen vacancies was 0.8 eV off."}, "notes": ["Charges from +1 to −1 were calculated, in a supercell of 56 atoms whose images lie 9.8 Å apart. There, at one mean-value k-point, away from Γ, VASP relaxed ten defect structures with PBEsol, and then, with r²SCAN, the best at each charge that the defect held. A relaxation stops, often at its first step in the second functional, once it is predicted to gain under 4 meV more in the first or 8 meV in the second, and that gain is counted. One that runs out of steps may have up to 50 meV left. The size correction (after Kumagai and Oba) uses a static permittivity of 8.4 to 8.7 by axis.", "This Li has no valence electron left to give once the defect's charge is −1, so at +1 the further holes are on the host's atoms. Only the nearest neighbours are listed, so longer bonds may be left out. HSE06 often makes so wide a gap too narrow, by a few tenths of an eV or, in the widest, by over 2 eV, so levels may lie further from one edge or both than is given, and one just inside the true gap may be missed. The edges' error also passes into the formation energies of charged states, and of those with a shallow or localised carrier.", "The remaining notes are on the crystal's structure and ground state.", "r²SCAN puts Cu's and Ag's filled d levels too high, so such a compound's gap is typically 0.6 to 1.1 eV too narrow, and can close."], "caution": "Some of these results are doubtful; see the notes after them.", "values": {"host_band_gap_eV": 3.4, "stable_charges": [0, -1], "further_charges_may_be_stable": true, "transition_levels": [{"charges": "0/-1", "above_valence_band_eV": null, "below_conduction_band_eV": null}], "formation_energy_with_fermi_level_at_valence_band_top_eV": {"0": null, "-1": 1.36}, "formation_energy_with_fermi_level_in_mid_gap_eV": -0.34, "growth_for_these_energies": {"favours_the_defect": "most", "chemical_potentials_from_elements_at_0_K_eV": {"Li": -2.67, "Zn": -2.06}, "in_equilibrium_with": ["elemental S", "solid Ag₄P₂S₇ from the Materials Project", "solid LiZnPS₄ from the Materials Project"]}}, "structure": {"cell": {"a": 12.589, "b": 7.609, "c": 6.117}, "sites": [["Ag", "4a", 0.0731, 0.2195, 0], ["Zn", "4a", 0.1589, 0.4846, 0.4966], ["P", "4a", 0.0952, 0.7314, 0.9945], ["S", "4a", 0.0624, 0.2326, 0.4133], ["S", "4a", 0.113, 0.7482, 0.3295], ["S", "4a", 0.168, 0.9465, 0.8549], ["S", "4a", 0.1696, 0.5099, 0.881]], "relaxed_in": "r²SCAN", "starting_structure": "a measured one from the Crystallography Open Database"}, "ground_state": {"method": "r²SCAN", "program": "our DFT code", "energy_above_hull_meV_per_atom": 0, "magnetic_order": "none"}, "notes_on_the_results": {"notes": ["Aligned by the mean electrostatic potential, HSE06's valence-band top lies 0.48 eV below r²SCAN's, and its conduction-band bottom 0.27 eV above r²SCAN's, whose gap is 2.64 eV with the supercell's settings. Unless it is said below, a deep level stays put while those edges move, so its depth changes by that edge's shift.", "The level (0/−1) isn't settled: at a charge of 0, the search for a trapped hole found only one that has at most a quarter of its orbital on any one atom, and whose depth this method can't give. Such a carrier can still be a small polaron that one atom shares with its neighbours. By r²SCAN or r²SCAN+rVV10, with the self-interaction taken out, most that we examined had over two thirds of their orbital on seven atoms. Whatever that state's energy, the charges +1 and −1 cross 0.14 eV above the valence-band top and 3.25 eV below the conduction-band bottom, so the acceptor level is at least that deep.", "At a charge of −1, it has 4 S at 2.39 to 2.44 Å, where Zn had 4 S at 2.32 to 2.36 Å. At a charge of +1, it has 4 S at 2.35 to 2.60 Å, where Zn had 4 S at 2.32 to 2.36 Å, and lies 0.4 Å off the site, and one S atom has moved 1.1 Å off its site, and two S have formed a bond of 2.15 Å.", "These further numbers aren't settled. At a charge of 0 the search for a trapped hole found one that is bound by 0.48 eV, but only 18% of it lies on its leading atom. The distortion that traps the hole costs 0.19 eV, so that its light would peak at 2.73 eV.", "Whether a charge more positive than 0 is stable isn't known, since that turns on an energy that this method can't give.", "These numbers aren't settled, and are only for information. With the Fermi level at the valence-band top, the formation energy came out at 1.07 eV at a charge of +1 and 1.17 eV or less at 0. A bound isn't a run's energy, but that of the next charge with a weakly bound carrier added.", "With the Fermi level less than 2.04 eV below the conduction-band bottom its energy is below zero, so it would form until it had pushed the Fermi level back."]}, "run_times": {"this_property": ["Our DFT code, r²SCAN single point (28 atoms, 18 k-points): 26 s on 4 vCPUs (AMD EPYC).", "Our DFT code, HSE06 single point with band energies (28 atoms, 18 k-points, bands at 5 k-points): 3.5 min on 32 vCPUs (AMD EPYC).", "Our DFT code, r²SCAN single point with band energies (28 atoms, 32 k-points, bands at 4 k-points): 37 s on 4 vCPUs (AMD EPYC).", "Our DFT code, r²SCAN DFPT Γ-point phonons, permittivity and Born charges with their ground state (28 atoms, 36 k-points, further k-points of its own for the field's response): 5.1 min on 16 vCPUs (AMD EPYC).", "pydefect, finite-size charge corrections, 16 runs: 2 to 3 s each on 4 vCPUs, summing to 37 s.", "Its runs, timed or not, include those on the perfect crystal, and any on an element, but not those behind its hull of competing phases."]}}